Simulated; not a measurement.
{"fragment": "Al(acac)Cl2", "formula": "AlC5H7O2Cl2", "abbreviations": {"acac": "acetylacetonate, C5H7O2"}, "face": "η₂-CuAl(001)", "about": "Part of a network of reactions for the thermal atomic layer deposition of CuAl on itself. The slab was cut from the crystal at rev-vdW-DF2's lattice (a = 12.064, b = 4.085, c = 6.914 Å), and is 11.3 Å thick, with its lowest 70% of atoms held and Al and Cu outermost. That cell is monoclinic, with β = 124.9°. In rev-vdW-DF2 it had the lowest surface energy of 43 endings of 6 low-index faces that aren't polar, each in its smallest cell, at chemical potentials midway between those of the film's equilibria with its two neighbouring solids. In rev-vdW-DF2's tests of this slab with Cl, CO and an adatom, a finer k-mesh than the energies' moved an energy of adsorption by up to 0.02 eV (1.6%), a wider cell (where the site was the same) by 0.01 eV (1.1%), and more held layers by 0.05 eV (3.6%), where the percentages are of those energies' mean size. The film is taken to be this form of the crystal, though it may grow in another, or be amorphous.", "method": "Plane-wave PAW DFT. rev-vdW-DF2 made the structures and vibrations, from starts that learned potentials proposed, and r²SCAN+rVV10, optB88-vdW and RPBE are single points on those structures. optB88-vdW is close kin to rev-vdW-DF2, so their agreement shows little, and RPBE has no dispersion, so it binds large fragments too weakly. A star marks what is adsorbed. Each fragment is alone in its cell on a clean face, where a film that grows is crowded and rough. Energies are electronic, with no zero-point energy unless they say so. The slab is Al72Cu66, with its lowest 96 atoms held, in a cell of 1.48 nm² by 30 Å, with a dipole correction. Its k-mesh is 2×2 shifted for structures and 3×3 shifted for energies, which are extrapolated from a Gaussian smearing of 0.2 eV. Each energy had a search for lower electronic states. rev-vdW-DF2's also tested for a magnet, and the other methods have spin only where it found one. Free molecules and solids were relaxed in rev-vdW-DF2 too, in cells and meshes of their own, and each method has one cutoff for them and the slab. Atoms count as bonded within 1.22 times the sum of their covalent radii plus 0.1 Å, and hollows of different stacking aren't told apart. Wavenumbers are with the slab held still, so by the reduced mass the stretch of a bond to one of its atoms is too low, by up to about half where that atom is much the lighter.", "search": "The learned potential PET-MAD relaxed 112 starts, which were made by docking it at random sites. It then tried 96 changes to the lowest. Another learned potential relaxed 144 more starts. DFT relaxed 4 of the proposed structures.", "known_errors": ["Against 9 binding energies of H, O and small molecules on Ru, Rh and Ir, derived from measurements, the mean absolute error was 0.33 eV (29% of the mean size) in rev-vdW-DF2, 0.49 (43%) in r²SCAN+rVV10, 0.33 (29%) in optB88-vdW and 0.29 (25%) in RPBE. In rev-vdW-DF2, all of them were too strong. RPBE's error is mostly that of NH₃ and two alkanes, which it binds too weakly or not at all. In rev-vdW-DF2, 7 differences between them of over 0.2 eV (0.61 on average) were 25% off, and 100% had the right sign. So rev-vdW-DF2 missed our pass mark (0.2 eV and 25%, with differences under 50% off and 85% right in sign). Trends between faces are barely tested. No measured case had a halogen, a precursor or a large ligand, or was on Mo or a compound.", "In all 26 whole reactions that were checked against tabulated enthalpies (of metal halides, carbonyls and RuO₄), all four methods put the way from the gaseous precursor to the film too far uphill, by a mean 1.6 to 1.9 eV a molecule (47% to 57% of the mean size). Their spread doesn't show this error, and how it's shared among the steps is unknown.", "A random 75 early fragments were searched again, about three times as hard and from another seed. In rev-vdW-DF2 that found a state over 0.1 eV lower (3% of a mean formation energy) in 6 of them, by at most 0.8 eV. The larger ones among them had had about 50 to 65 starts on PET-MAD, where later ones have 112."], "first_starts_that_became_something_else_on_PET-MAD": {"Al(acac)Cl* + Cl*": 25, "AlO(CH3CCHC(CH3)O)Cl2*": 1}, "adsorption_energy_eV": {"reaction": "Al(acac)Cl2(g) → Al(acac)Cl2*", "rev-vdW-DF2": -2.38, "r²SCAN+rVV10": -2.48, "optB88-vdW": -2.6, "RPBE": -0.49, "range": "2.11 eV, 106% of their mean size (0.22 eV without RPBE)", "signs": "agree"}, "formation_energy_eV": {"reaction": "Al(solid) + 5 CH4(g) + 2 H2O(g) + 2 HCl(g) → Al(acac)Cl2* + 9.5 H2(g)", "rev-vdW-DF2": -1.28, "r²SCAN+rVV10": -0.91, "optB88-vdW": -1.93, "RPBE": 1.75, "range": "3.68 eV, 251% of their mean size (1.02 eV without RPBE)", "signs": "differ, but only by RPBE's"}, "desorption": {"about": "Whole, by detailed balance with an ideal gas, assuming that every collision sticks with no barrier, on 15 sites a nm². It may react sooner. The adsorbate's atoms vibrate harmonically on a rigid slab, with imaginary modes and those under 50 cm⁻¹ raised to that, which understates the entropy of what is loosely bound.", "°C": [200, 300, 400], "rev-vdW-DF2_zero_point_change_on_adsorbing_eV": -0.03, "free_energy_of_adsorption_at_10_Pa_eV": {"rev-vdW-DF2": [-0.87, -0.55, -0.24], "r²SCAN+rVV10": [-0.97, -0.65, -0.34], "optB88-vdW": [-1.09, -0.78, -0.46]}, "log10_rate_constant_per_s": {"rev-vdW-DF2": [-5.5, -1.1, 1.9], "r²SCAN+rVV10": [-6.6, -2.0, 1.1], "optB88-vdW": [-7.9, -3.1, 0.2], "range": [2.4, 2.0, 1.7]}, "unbound_at_this_structure_or_too_weakly_bound_for_a_rate_in": ["RPBE"]}, "in_rev-vdW-DF2": {"bonded": "Al to 1 Al and 1 Cu; O to 1 Al (×2); C to 1 Al; Cl to 1 Al", "bonds_to_the_slab_Å": {"Al1–Cu(s)": [2.7], "Al1–Al(s)": [2.8], "O7–Al(s)": [1.88], "C10–Al(s)": [2.14], "O15–Al(s)": [1.82], "Cl17–Al(s)": [2.25]}, "own_bonds_Å": {"C2–C6": 1.49, "Al1–O7": 1.88, "C6–O7": 1.42, "C6–C8": 1.35, "C8–C10": 1.48, "C10–C11": 1.52, "Al1–O15": 1.89, "C10–O15": 1.48, "Al1–Cl16": 2.14, "Al1–Cl17": 2.61}, "bader_charge_e": -1.97, "bader_charges_e": {"Al1": 2.16, "C2": 0.04, "C6": 0.37, "O7": -1.44, "C8": -0.03, "C10": -0.09, "C11": 0.03, "O15": -1.44, "Cl16": -0.81, "Cl17": -0.85}, "work_function_eV": {"clean": 4.1, "with_it": 4.5}, "d_band_centre_of_the_bonded_atoms_when_clean_eV": -3.42, "largest_move_of_a_slab_atom_Å": 0.43, "wavenumbers_cm-1": "51 58 78 89 111 119 134 147 163 189 194 228 246 253 258 299 331 362 392 406 478 490 529 562 580 705 772 823 845 920 990 1007 1019 1048 1136 1163 1271 1346 1362 1409 1410 1428 1437 1631 2908 2916 2966 2968 2996 3033 3066", "poses_and_their_eV_above_it_on_the_structures_mesh": [["Al to 1 Al and 1 Cu; O to 1 Al (×2); C to 1 Al; Cl to 1 Al", 0.0], ["Al to 2 Al and 1 Cu; C to 1 Al; O to 1 Al (×2); Cl to 1 Al", 0.02], ["C to 1 Al; O to 1 Al (×2); Cl to 1 Al", 0.11], ["C to 1 Cu; O to 1 Al (×2); Cl to 1 Al", 0.22]], "structure_Å": "Al1 0.00 0.00 2.06; C2 3.48 1.07 3.51; H3 4.30 0.69 2.88; H4 3.85 1.93 4.09; H5 3.21 0.26 4.21; C6 2.30 1.46 2.69; O7 1.83 0.38 1.88; C8 1.64 2.63 2.73; H9 2.06 3.40 3.38; C10 0.40 3.02 2.02; C11 -0.54 3.83 2.91; H12 -1.45 4.11 2.35; H13 -0.85 3.25 3.79; H14 -0.05 4.75 3.24; O15 -0.34 1.80 1.60; Cl16 -0.71 -0.06 4.07; Cl17 0.94 -2.42 2.31; Al(s) -1.03 1.51 -0.06; Cu(s) -1.64 -0.93 0.12; Al(s) 2.54 0.42 0.15; Al(s) 1.07 4.09 0.30; Al(s) 0.36 -2.51 0.14"}, "run_times": ["a search for a fragment's poses with the learned potential PET-MAD (155 atoms): 1,625 s on 16 vCPUs (AMD EPYC).", "relaxations with a learned potential, and not DFT (155 atoms): 15 s on one shared H100.", "rev-vdW-DF2 relaxation of a slab, 5 runs (138 to 155 atoms): 83 to 517 s each on 16 vCPUs (AMD EPYC, Intel Xeon).", "rev-vdW-DF2 single point on a slab, with a search for lower electronic states, 3 runs (138 to 155 atoms): 58 to 1,817 s each on 16 vCPUs (AMD EPYC, Intel Xeon).", "r²SCAN+rVV10 single point on a slab, with a search for lower electronic states, 2 runs (138 to 155 atoms): 311 to 348 s each on 16 vCPUs (AMD EPYC).", "optB88-vdW single point on a slab, with a search for lower electronic states, 2 runs (138 to 155 atoms): 174 to 238 s each on 16 vCPUs (AMD EPYC, Intel Xeon).", "RPBE single point on a slab, with a search for lower electronic states, 2 runs (138 to 155 atoms): 82 to 166 s each on 16 vCPUs (AMD EPYC, Intel Xeon).", "rev-vdW-DF2 force constants of an adsorbate by finite differences in the DFT code, 3 runs (155 atoms): 1,350 to 2,728 s each on 16 vCPUs (AMD EPYC, Intel Xeon)."]}